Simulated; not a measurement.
{"formula": "Cs2SrSnBr6", "space_group": "P4/mmm", "property": "band gap", "method": {"name": "HSE06, without phonons or spin–orbit coupling, but for the values that name the coupling", "program": "dft", "known_error": "In our tests on 31 oxides and halides of Zn, Cd, Ga, In, Ge, Sn or Sb, HSE06's gap was nearly always narrower than the measured one, by 0.55 eV on average."}, "notes": ["The change that spin–orbit coupling makes to the gap is from HSE06 made self-consistent with it."], "values": {"band_gap_eV": 1.72, "gap_type": "indirect, but nearly direct", "valence_top_at": "A", "conduction_bottom_at": "M", "least_direct_gap_eV": 1.74, "least_direct_gap_at": "A", "band_gap_with_spin_orbit_eV": 1.49, "gap_type_with_spin_orbit": "direct, or nearly so", "least_direct_gap_with_spin_orbit_eV": 1.49}, "structure": {"cell": {"a": 5.845, "c": 11.725}, "sites": [["Cs", "2g", 0, 0, 0.2558], ["Sr", "1c", 0.5, 0.5, 0], ["Sn", "1d", 0.5, 0.5, 0.5], ["Br", "2e", 0, 0.5, 0.5], ["Br", "2f", 0, 0.5, 0], ["Br", "2h", 0.5, 0.5, 0.2533]], "relaxed_in": "r²SCAN+rVV10", "starting_structure": "a calculated one from the Alexandria database"}, "ground_state": {"method": "r²SCAN+rVV10", "program": "dft", "energy_above_hull_meV_per_atom": 34, "band_gap_eV": 1.41, "band_gap_with_spin_orbit_eV": 1.19, "magnetic_order": "none"}, "notes_on_the_results": {"notes": ["At their nearest, the two edges' k-points lie 0.27 Å⁻¹ apart."]}, "run_times": {"this_property": ["HSE06 single point with band energies, 2 runs (10 atoms): 8 s (8 k-points, bands at 1 k-point) and 28 s (75 k-points, bands at 4 k-points) on 16 vCPUs (Intel Xeon).", "HSE06+SOC single point with band energies (10 atoms, 8 k-points, bands at 1 k-point): 30 s on 16 vCPUs (Intel Xeon).", "Together these used 18 vCPU-minutes."]}}